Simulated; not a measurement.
{"formula": "Ba5Tm8Zn4O21", "space_group": "I4/m", "property": "dielectric response", "method": {"name": "r²SCAN perturbation theory, at 0 K", "program": "our DFT code", "known_error": "In our tests against measurements, in r²SCAN, electronic permittivities of main-group and closed-shell compounds were typically 4% too high (65 crystals), and static ones under 20 were 4% off (85, mostly measured at room temperature); in oxides with 4f in the core, three electronic ones were within 7% and four static ones under 30 were 1 to 22% off."}, "notes": ["The indices and the reflectance, at normal incidence, hold well below the gap and above the vibrations, and the polarisability is by Clausius and Mossotti's relation. A single permittivity is a mean over directions, and the single index and the reflectance follow from the mean electronic permittivity. The principal indices are listed lowest first, and the birefringence is their spread.", "Tensors have x along a and y in the plane of a and b, and a Born tensor is that of the atom at its site's listed position, with a row for each direction of the field. An element's sites are numbered in the structure's order.", "The listed frequencies are harmonic, at Γ and transverse, with each degenerate set given once. Stability away from Γ wasn't calculated.", "The remaining notes are on the crystal's structure and ground state.", "Tm is calculated as trivalent, with its 4f electrons held in the core, so their moment and levels are left out. Its PAW file is pslibrary's, regenerated with an added f projector that was set by agreement with VASP.", "Tm's empty 4f level may really lie below the conduction band, and narrow the gap.", "The gap in r²SCAN is usually too narrow, unless a real 4f level lies inside it."], "values": {"static_permittivity": 18.0, "electronic_permittivity": 4.14, "ionic_permittivity": 13.9, "refractive_index": 2.04, "principal_refractive_indices": [2.034, 2.037, 2.037], "birefringence": 0.003, "reflectance_below_the_gap": 0.116, "electronic_polarisability_Å3_per_formula_unit": 63.6, "static_permittivity_tensor": [[17.6, 0, 0], [0, 17.6, 0], [0, 0, 18.8]], "electronic_permittivity_tensor": [[4.15, 0, 0], [0, 4.15, 0], [0, 0, 4.14]], "born_charges_e": [{"site": "Ba1", "mean": 2.76, "tensor": [[2.63, -0.01, 0], [0.01, 2.63, 0], [0, 0, 3.03]]}, {"site": "Ba2", "mean": 2.74, "tensor": [[2.73, -0.03, 0], [0.04, 2.77, 0], [0, 0, 2.73]]}, {"site": "Tm1", "mean": 3.71, "tensor": [[3.76, -0.17, 0], [-0.19, 3.7, 0], [0, 0, 3.67]]}, {"site": "Tm2", "mean": 3.67, "tensor": [[3.84, 0.11, 0], [0.02, 3.49, 0], [0, 0, 3.67]]}, {"site": "Zn", "mean": 2.08, "tensor": [[2.23, 0.13, 0], [0.12, 1.67, 0], [0, 0, 2.32]]}, {"site": "O1", "mean": -2.57, "tensor": [[-2.86, -0.02, 0], [0.02, -2.86, 0], [0, 0, -1.99]]}, {"site": "O2", "mean": -2.45, "tensor": [[-2.5, 0.04, 0], [0.04, -2.67, 0], [0, 0, -2.18]]}, {"site": "O3", "mean": -2.49, "tensor": [[-2.51, -0.1, 0.07], [-0.04, -2.31, -0.45], [0.09, -0.45, -2.65]]}, {"site": "O4", "mean": -2.41, "tensor": [[-2.42, -0.2, -0.09], [-0.24, -2.22, -0.1], [-0.13, -0.14, -2.58]]}], "infrared_active_frequencies_cm-1": [84, 85, 95, 102, 113, 120, 141, 148, 156, 169, 183, 206, 220, 228, 241, 246, 280, 284, 309, 329, 368, 402, 408, 441, 450, 477, 523, 585, 613], "permittivity_that_each_adds": [0.82, 0.34, 0.18, 0.08, 0.11, 0.06, 0.3, 0.69, 0.0, 0.02, 0.89, 0.09, 2.02, 1.24, 0.36, 1.14, 0.33, 2.29, 1.16, 1.31, 0.02, 0.02, 0.04, 0.13, 0.14, 0.06, 0.01, 0.02, 0.0], "other_optical_frequencies_cm-1": [66, 71, 79, 86, 91, 103, 104, 108, 117, 123, 130, 130, 137, 138, 144, 156, 165, 167, 169, 182, 187, 187, 193, 195, 219, 229, 236, 244, 248, 273, 288, 301, 302, 304, 312, 318, 334, 353, 356, 358, 373, 391, 427, 450, 471, 480, 481, 489, 496, 501, 555, 574, 594, 607], "highest_polar_longitudinal_frequency_cm-1": 613}, "structure": {"cell": {"a": 13.587, "c": 5.64}, "sites": [["Ba", "2a", 0, 0, 0], ["Ba", "8h", 0.1402, 0.4637, 0], ["Tm", "8h", 0.1683, 0.7524, 0], ["Tm", "8h", 0.3579, 0.5881, 0], ["Zn", "8h", 0.0404, 0.2492, 0], ["O", "2b", 0, 0, 0.5], ["O", "8h", 0.0395, 0.6301, 0], ["O", "16i", 0.0486, 0.8228, 0.2508], ["O", "16i", 0.1484, 0.2569, 0.2489]], "relaxed_in": "r²SCAN", "starting_structure": "a measured one from the Crystallography Open Database"}, "ground_state": {"method": "r²SCAN", "program": "our DFT code", "energy_above_hull_meV_per_atom": 0, "magnetic_order_without_4f_moments": "none"}, "notes_on_the_results": {"notes": ["Of the 13.9 that the ions add to the mean permittivity, 2.29 comes from the vibration at 284 cm⁻¹ (kinetic energy 79% O and 15% Zn), 2.02 from that at 220 cm⁻¹ (90% O) and 1.31 from that at 329 cm⁻¹ (91% O). The lowest vibration that adds 0.1 or more is at 84 cm⁻¹ (66% Ba and 23% Tm), and adds 0.82. The polar vibrations' mean frequency, weighted by what each adds and taken over inverse squares, is 179 cm⁻¹.", "The lowest optical vibration's kinetic energy is 82% Tm and 11% O, and the highest one's 99% O.", "The structure's symmetry forbids piezoelectricity."]}, "run_times": {"this_property": ["Our DFT code, r²SCAN DFPT Γ-point phonons, permittivity and Born charges with their ground state (38 atoms, 24 k-points, 24-point k-mesh for the field's response in a reduced basis): 26 min on 16 vCPUs (AMD EPYC)."]}}